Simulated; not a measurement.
{"formula": "Mg2SiO4", "space_group": "Pnma", "property": "the elastic constants, and the bulk, shear and Young's moduli", "method": {"name": "small strains, starting from the crystal as relaxed in r²SCAN", "program": "VASP 6.6.1", "run_in": "r²SCAN", "as_run": ["VASP strained the relaxed crystal, in r²SCAN."], "in_general": "The cell is strained slightly along each independent direction, its atoms are relaxed, and the elastic constants are read from the stresses, in the ground state's own method and magnetic order. The moduli are Hill's means for a dense polycrystal at 0 K. They say how a perfect crystal gives at first, and nothing of when it yields or breaks. Our DFT code, VASP or ABINIT gives the forces and stresses, and our own scripts fit the constants to them. Outside our DFT code they also relax the atoms, and they correct VASP's stress for its cutoff."}, "notes": ["VASP strained the relaxed crystal, in r²SCAN."], "values": {"bulk_modulus_in_GPa": 134, "shear_modulus_in_GPa": 85, "Young's_modulus_in_GPa": 211}, "structure": {"cell": {"a": 10.164, "b": 5.963, "c": 4.746}, "sites": [["Mg", "4a", 0, 0, 0], ["Mg", "4c", 0.2233, 0.25, 0.4913], ["Si", "4c", 0.4062, 0.25, 0.9258], ["O", "4c", 0.0538, 0.25, 0.7225], ["O", "4c", 0.4085, 0.25, 0.2662], ["O", "8d", 0.1631, 0.5323, 0.2758]], "relaxed_in": "r²SCAN", "starting_structure": "a measured one from the Crystallography Open Database"}, "notes_on_the_results": {"notes": ["Elastic constants in GPa (atoms relaxed under strains of about 1%, x along a and y in the plane of a and b): C₁₁ = 210, C₁₂ = 74.6, C₁₃ = 70.3, C₂₂ = 244, C₂₃ = 72.0, C₃₃ = 340, C₄₄ = 85.4, C₅₅ = 85.3, C₆₆ = 71.0.", "A polycrystal, by Hill's mean: bulk modulus 134 GPa, shear modulus 85.4 GPa, Young's modulus 211 GPa, Poisson's ratio 0.24."]}, "run_times": {"this_calculation": ["The learned potential PET-OMat, finite-difference Hessian to precondition DFT's relaxation, 7 runs (28 atoms): 12 to 14 s each on 4 vCPUs (AMD EPYC), summing to 88 s.", "VASP, r²SCAN relaxation in a fixed cell for the elastic constants, 7 runs (28 atoms, 90 k-points): from 4.5 min (2 steps) to 12 min (3 steps) on 16 vCPUs, summing to 61 min.", "Together these used 16 vCPU-hours."]}}